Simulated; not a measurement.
{"formula": "In5Te6", "space_group": "C2/m", "property": "relaxed structure and formation energy", "method": {"name": "r²SCAN+rVV10", "program": "dft", "known_error": "On compounds with a large volume per atom in our tests, it missed measured formation enthalpies by 0.06 eV per atom and volumes by 1.7% on average. Its competing phases and elements may have used any of our builds. Put on one zero, their energies agreed within 0.13 meV per atom in nine of ten, but about one magnetic run in fifty ended in another state."}, "notes": ["A learned potential took the relaxation's first steps, and DFT finished it. No distortion of lower symmetry was looked for, except any that an order of spins or orbitals brings, so the crystal may be unstable against one.", "The values with spin–orbit coupling rest on a further run, with no atom moved. All the others leave it out.", "The hull is built from a list of measured and predicted phases of these elements, in the same method. Most of those were relaxed by a learned potential and then loosely by DFT, which in a few left the potential's cell as it was.", "The states at the Fermi level are averaged over about 0.1 eV.", "A label such as In1 counts that element's sites, in the structure's order.", "The formation energy is relative to fcc In and trigonal Te.", "Our list of phases has no other structure of this formula, so none was compared."], "structure": {"cell": {"a": 7.425, "b": 12.85, "c": 7.451, "beta": 109.83}, "sites": [["In", "2a", 0, 0, 0], ["In", "4g", 0, 0.3232, 0], ["In", "4h", 0, 0.1628, 0.5], ["Te", "4i", 0.2534, 0, 0.7567], ["Te", "8j", 0.2461, 0.3357, 0.746]], "relaxed_in": "r²SCAN+rVV10", "before_relaxation": {"source": "a calculated one from the Alexandria database", "space_group": "C2/m", "cell": {"a": 7.527, "b": 13.033, "c": 7.562, "beta": 109.49}, "sites": [["In", "2a", 0, 0, 0], ["In", "4g", 0, 0.3227, 0], ["In", "4h", 0, 0.1626, 0.5], ["Te", "4i", 0.2529, 0, 0.7588], ["Te", "8j", 0.2478, 0.3354, 0.7483]]}}, "values": {"formation_energy_eV_per_atom": -0.405, "energy_above_hull_meV_per_atom": 26, "cohesive_energy_eV_per_atom": 2.97, "band_gap_eV": 0.0, "states_at_fermi_level_per_eV_per_atom": 0.25, "unenhanced_sommerfeld_coefficient_mJ_per_K2_per_mol_of_atoms": 0.59, "density_g_per_cm3": 6.65, "volume_Å3_per_atom": 30.4, "magnetic_order": "none", "formation_energy_with_spin_orbit_eV_per_atom": -0.4, "band_gap_with_spin_orbit_eV": 0.0, "states_at_fermi_level_with_spin_orbit_per_eV_per_atom": 0.25, "dimensions_of_bonding": 3, "is_polar": false, "nearest_neighbours_Å": {"In–Te": 2.98}, "neighbours": {"In1": "6 Te (2 at 3.02 and 4 at 3.03 Å) [InTe₆ octahedron]", "In2": "6 Te (2 at 2.98, 2 at 3.05 and 2 at 3.09 Å) [InTe₆ octahedron, angles 85 to 94°]", "In3": "6 Te (2 at 3.02, 2 at 3.04 and 2 at 3.06 Å) [InTe₆ octahedron]", "Te1": "5 In (3 at 3.02 and 2 at 3.09 Å)", "Te2": "5 In at 2.98 to 3.06 Å"}, "lowest_mixture_of_other_formulas": [{"formula": "In7Te10", "space_group": "R32", "share_of_atoms": 0.515, "formation_energy_eV_per_atom": -0.424, "structure_is_from": "the Materials Project"}, {"formula": "InTe", "space_group": "R3m", "share_of_atoms": 0.485, "formation_energy_eV_per_atom": -0.439, "structure_is_by_analogy": true}], "energy_above_that_mixture_meV_per_atom": 26}, "notes_on_the_results": {"notes": ["Through their 6 Te, In1 and In2 each share edges with 10 In, and corners with 4 In (In–Te–In 176 to 178°). Through its 6 Te, In3 shares edges with 9 In, and corners with 6 In (In–Te–In 176 to 178°).", "No moments survive from a start with parallel spins."]}, "run_times": {"relaxation_and_ground_state": ["The learned potential PET-MAD, first guess at the structure, which DFT may not use (11 atoms): 12 s on 4 vCPUs (Intel Xeon).", "r²SCAN+rVV10 single point, 2 runs (11 atoms): 15 s (3×3×3 k-mesh, spin-polarised) and 19 s (96 k-points, light settings) on 4 vCPUs (AMD EPYC).", "r²SCAN+rVV10 single point, 2 runs (11 atoms): 13 s (256 k-points) and 13 s (96 k-points, spin-polarised, light settings) on 16 vCPUs (AMD EPYC).", "r²SCAN+rVV10 relaxation (11 atoms, 5×5×5 k-mesh, 5 steps): 20 s on 16 vCPUs (AMD EPYC).", "r²SCAN+rVV10 single point with band energies (11 atoms, 135 k-points, bands at 211 k-points): 23 s on 16 vCPUs (AMD EPYC).", "r²SCAN+rVV10 single point with density of states (11 atoms, 63 k-points, 504-point k-mesh for the density of states): 12 s on 16 vCPUs (AMD EPYC).", "r²SCAN+rVV10+SOC single point with density of states (11 atoms, 63 k-points, 504-point k-mesh for the density of states): 48 s on 16 vCPUs (AMD EPYC).", "Together these used 37 vCPU-minutes."]}}